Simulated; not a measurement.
{"formula": "Li3Al2", "space_group": "R-3m", "property": "relaxed structure and ground state", "method": {"name": "MS2", "program": "VASP 6.6.1", "in_general": "The crystal is relaxed with density functional theory in VASP, a plane-wave PAW code, using MS2, a meta-GGA functional, with spin. DFT starts from a learned potential's guess (PET-MAD or PET-OMat) where that lies near the starting structure, and from the starting structure too where the guess goes far. A few collinear magnetic orders are tried wherever a moment survives, and the relaxation keeps the starting symmetry unless such an order lowers it. All this is at 0 K, for perfectly ordered crystals, without zero-point energy, spin–orbit coupling, a Hubbard U or long-range dispersion forces. VASP gives the energies, forces and stresses, and our own optimiser moves the atoms and the cell, with the stress corrected for the finite cutoff. In our tests, runs on one structure settled in states up to 0.17 eV per atom apart, and volumes were up to 8% too small."}, "values": {"volume_Å3_per_atom": 15.91, "density_g_per_cm3": 1.56, "formation_energy_eV_per_atom": -0.209, "band_gap_eV": 0.0, "magnetic_order": "none"}, "structure": {"cell": {"a": 4.436, "c": 14.003}, "sites": [["Li", "3a", 0, 0, 0], ["Li", "6c", 0, 0, 0.4021], ["Al", "6c", 0, 0, 0.1959]], "relaxed_in": "MS2", "starting_structure": "a calculated one from the Materials Project", "before_relaxation": {"space_group": "R-3m", "cell": {"a": 4.434, "c": 14.119}, "sites": [["Li", "3a", 0, 0, 0], ["Li", "6c", 0, 0, 0.4022], ["Al", "6c", 0, 0, 0.1964]]}}, "notes_on_the_results": {"notes": ["Relaxed Li₃Al₂: space group R-3m, 5 atoms in the primitive cell, 15.91 Å³ per atom, 1.56 g/cm³", "Neighbours: Li1 has 6 Li at 2.74 Å and 8 Al (2 at 2.74 and 6 at 3.20 Å). Li2 has 7 Al (3 at 2.74, 1 at 2.89 and 3 at 3.12 Å) and 7 Li (4 at 2.74 and 3 at 3.21 Å). Al has 3 Al at 2.69 Å and 11 Li at 2.74 to 3.20 Å.", "Formation energy: −0.209 eV per atom, from bcc Li (space group Im-3m) and fcc Al (space group Fm-3m).", "Magnetism: no moments survive from a start with parallel spins.", "Band gap (MS2): none, so it is a metal. The density of states at the Fermi level, averaged over about 0.1 eV, is 0.19 per eV per atom."]}, "run_times": {"this_calculation": ["VASP, MS2 single point, 2 runs (5 atoms): 43 s (4×4×4 k-mesh, spin-polarised, light settings) and 72 s (675 k-points) on 4 vCPUs (AMD EPYC).", "The learned potential PET-OMat, finite-difference Hessian to precondition DFT's relaxation, 2 runs (5 atoms): 10 s each on 4 vCPUs (AMD EPYC).", "VASP, MS2 relaxation (5 atoms, 245 k-points, 3 steps): 2.1 min on 4 vCPUs (AMD EPYC).", "VASP, MS2 relaxation (5 atoms, 675 k-points, 3 steps): 79 s on 16 vCPUs (AMD EPYC).", "VASP, MS2 single point with band energies (5 atoms, 675 k-points, bands at 165 k-points): 3.0 min on 4 vCPUs (AMD EPYC).", "Together these used 50 vCPU-minutes."]}}